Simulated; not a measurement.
{"formula": "FrCr5Te8", "space_group": "C2/m", "property": "electric field gradients and quadrupole couplings", "method": {"name": "r²SCAN+rVV10", "program": "dft", "known_error": "In our tests on 74 crystals, none a known magnet or with a U, 83 quadrupole couplings lay typically 10% from the measured ones, but small ones can be far off, and in four salts with nearly degenerate d orbitals Fe's Mössbauer splittings were mostly 1.6 to 3 times too large."}, "notes": ["The gradients are for atoms at rest. Vzz is the tensor's principal value of largest size. A coupling is the size of eQVzz/h, for the isotope's tabulated quadrupole moment Q (Stone, IAEA, INDC(NDS)-0833, 2021). A site's number counts its element's sites in the structure's order.", "Spin–orbit coupling is left out, which can move the gradients at and beside Te. In our tests it moved some heavy elements' by next to nothing, and Bi's in Bi₂Se₃ by over half.", "At Fr, Te1, Te2, Te3 and Te4, a coarser mesh of k-points may change the gradient by up to a quarter, or by 0.04 × 10²¹ V/m² where it is small.", "We haven't compared a gradient at Fr with measurement, so the known error doesn't cover it.", "The gradients are those of the magnetic state, whose order, uneven filling of the orbitals or slight distortion can give a site a gradient or an asymmetry that the structure's symmetry forbids. Where it makes a site's atoms differ, the largest is given. An NQR line leaves out the hyperfine field of that order, which would split it.", "The remaining notes are on the crystal's structure and ground state.", "Nearly all the compounds of Fr from which the hull is built are copies of like elements' compounds, so a missing competing phase is likelier than usual.", "r²SCAN+rVV10 can give a metal moments that are too large, or that the real one lacks, and can choose the wrong order.", "r²SCAN's large moments on Cr made several metals' volumes over 5% too large in our tests."], "structure": {"cell": {"a": 20.507, "b": 3.999, "c": 9.754, "beta": 104.16}, "sites": [["Fr", "2a", 0, 0, 0], ["Cr", "2d", 0, 0.5, 0.5], ["Cr", "4i", 0.1604, 0, 0.4867], ["Cr", "4i", 0.2041, 0, 0.8315], ["Te", "4i", 0.0736, 0, 0.6575], ["Te", "4i", 0.2604, 0, 0.3413], ["Te", "4i", 0.3286, 0, 0.0082], ["Te", "4i", 0.4102, 0, 0.6661]], "relaxed_in": "r²SCAN+rVV10", "starting_structure": "a guess, made by putting other elements into another crystal's structure, with its cell estimated from like compounds, by learned potentials and a fit to DFT's volumes"}, "values": {"sites": {"Fr": {"Vzz_1e21_V_per_m2": 18.3, "asymmetry": 0.45}, "Cr1": {"Vzz_1e21_V_per_m2": -1.86, "asymmetry": 0.59, "Vzz_axis": "towards a neighbouring Te", "isotope": "53Cr", "quadrupole_coupling_size_MHz": 6.74, "highest_NQR_line_MHz": 3.56}, "Cr2": {"Vzz_1e21_V_per_m2": 0.48, "asymmetry": 0.27, "Vzz_axis": "along c", "isotope": "53Cr", "quadrupole_coupling_size_MHz": 1.75, "highest_NQR_line_MHz": 0.884}, "Cr3": {"Vzz_1e21_V_per_m2": -0.91, "asymmetry": 0.65, "Vzz_axis": "at 25° to its shortest bond (to Te)", "isotope": "53Cr", "quadrupole_coupling_size_MHz": 3.3, "highest_NQR_line_MHz": 1.77}, "Te1": {"Vzz_1e21_V_per_m2": 7.34, "asymmetry": 0.01}, "Te2": {"Vzz_1e21_V_per_m2": -6.8, "asymmetry": 0.36}, "Te3": {"Vzz_1e21_V_per_m2": -7.52, "asymmetry": 0.06}, "Te4": {"Vzz_1e21_V_per_m2": -7.19, "asymmetry": 0.65}}}, "ground_state": {"method": "r²SCAN+rVV10", "program": "dft", "energy_above_hull_meV_per_atom": 0, "magnetic_order": "ferromagnetic"}, "notes_on_the_results": {"notes": ["By Löwdin's projections, Cr1's d orbitals hold 4.87 electrons, and dxy + dx²−y² − (dxz + dyz)/2 − dz² is −0.05, with z along the axis of Vzz; Cr2's d orbitals hold 4.86 electrons, and dxy + dx²−y² − (dxz + dyz)/2 − dz² is +0.02, with z along the axis of Vzz; Cr3's d orbitals hold 4.87 electrons, and dxy + dx²−y² − (dxz + dyz)/2 − dz² is −0.04, with z along the axis of Vzz. These counts move charge from anions to cations, so they compare only between sites with like neighbours, and to about 0.03 electron. A positive imbalance makes Vzz more positive, but uneven p orbitals, which aren't counted, often outweigh it."]}, "run_times": {"this_property": ["r²SCAN+rVV10 single point with electric field gradients, 2 runs (14 atoms, spin-polarised): 2.0 min (240 k-points) and 4.1 min (560 k-points) on 16 vCPUs (Intel Xeon).", "r²SCAN+rVV10 single point (14 atoms, 320 k-points, spin-polarised): 3.4 min on 16 vCPUs (Intel Xeon).", "Together these used 2.5 vCPU-hours."]}}